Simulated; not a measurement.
{"formula": "B6P", "space_group": "R-3m", "property": "sound speeds, the Debye temperature, and rough estimates of the thermal conductivity", "method": {"name": "Christoffel's equation for sound, starting from the crystal as relaxed in optB88-vdW", "program": "VASP 6.6.1", "run_in": "optB88-vdW", "by_quantity": ["Debye temperature, longitudinal speed of sound, transverse speed of sound: optB88-vdW, from the elastic constants"], "in_general": "The elastic constants, from strained cells in the ground state's own method, give the speeds and the Debye temperature. Cahill's model gives the conductivity of a glass, and Slack's formula a rough one for the crystal, with no scattering calculated and the anharmonicity guessed from Poisson's ratio. In our test on 51 measured crystals, with r²SCAN's elastic constants, Slack's was typically off by a factor of 2.6, either way. The ground state's own program gives the stresses. Our own scripts fit the elastic constants to them, and apply the published formulas."}, "structure": {"cell": {"a": 5.995, "c": 11.851}, "sites": [["B", "18h", 0.1048, 0.8952, 0.3824], ["B", "18h", 0.1554, 0.8446, 0.5285], ["P", "6c", 0, 0, 0.0953]], "relaxed_in": "optB88-vdW", "starting_structure": "a calculated one from the Materials Project"}, "values": {"longitudinal_sound_speed_of_a_polycrystal_in_km/s": 13.24, "shear_sound_speed_of_a_polycrystal_in_km/s": 8.6, "Debye_mean_of_the_sound_speeds_in_km/s": 9.43, "highest_sound_speed_in_any_direction_in_km/s": 13.55, "lowest_sound_speed_in_any_direction_in_km/s": 8.4, "acoustic_impedance_of_a_polycrystal_in_MRayl": 34.3, "Debye_temperature_from_the_elastic_constants_in_K": 1361, "least_lattice_thermal_conductivity_at_300_K_by_Cahill's_model_in_W/(m_K)": 1.8, "lattice_thermal_conductivity_at_300_K_by_Slack's_formula_in_W/(m_K)": 121.7}, "notes_on_the_results": {"notes": ["Sound, from the elastic constants by VASP's optB88-vdW: in a polycrystal 13.24 km/s lengthwise and 8.60 in shear, from a bulk modulus of 198 GPa, a shear modulus of 192 GPa and a density of 2.59 g/cm³. Its acoustic impedance is 34.3 MRayl.", "The three waves' speeds in km/s are 13.46, 8.84 and 8.50 along a; 12.52, 8.72 and 8.72 along c. Over all directions they range from 8.40 to 13.55.", "Debye temperature: 1361 K, from a mean speed of 9.43 km/s, which is over the single crystal's directions and weights the slowest waves most.", "Cahill's model gives 1.80 W/(m K) at 300 K for the conductivity that its lattice would have as a glass, which is roughly the least that it could have.", "Slack's formula gives 120 W/(m K) at 300 K, for 14 atoms in the primitive cell and a Grüneisen parameter of 1.07, which is only guessed from Poisson's ratio, 0.13. No scattering of phonons was calculated."]}, "run_times": {"this_calculation": ["The learned potential PET-OMat, finite-difference Hessian to precondition DFT's relaxation, 4 runs (14 atoms): 10 to 13 s each on 4 vCPUs (AMD EPYC), summing to 45 s.", "VASP, optB88-vdW relaxation in a fixed cell for the elastic constants, 4 runs (14 atoms, 175 k-points, 3 steps): 1.9 to 2.2 min each on 16 vCPUs (AMD EPYC), summing to 8.2 min.", "Together these used 2.2 vCPU-hours."]}}